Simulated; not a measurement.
{"film": "amorphous In–Ga–Zn oxide (In:Ga:Zn = 1:4:1)", "defect": "an oxygen vacancy", "series": "Oxygen vacancies in amorphous In–Ga–Zn oxide (In:Ga:Zn = 1:4:1), from site to site", "method": "Plane-wave PAW DFT in our DFT code, at the one k-point (¼, ¼, ¼) and at the film's own fixed lattice. r²SCAN found the structures, with the middle of a smooth cutoff at 330 eV in the searches and then at 540 eV. HSE06, DD-PBE0 and HISS are single points at those structures, at 510 eV. DD-PBE0 has 1/ε∞ = 0.294 of exact exchange, by the film's calculated ε∞, and HISS is a double range-separated hybrid. An even number of electrons was relaxed without spin, and then tested for a lower magnetic state in r²SCAN, but in the hybrids only at saddles with a narrow gap. \"HSE06, relaxed\" is no single point, but has each structure converged again in HSE06. At each charge DFT relaxed starting structures about the site, and for a full shell that stayed there a learned potential proposed more. The lowest form at the site was taken, which needn't be the lowest in the cell. Where hops were searched, it then settled, step by step, into any lower minimum that it reaches with its electrons kept, either over less than 0.2 eV or, if that minimum is no hop away, by a way no higher than its lowest hop. Values are for the settled form unless they say otherwise. A vacancy lies at that O site of the perfect film which is left over when all O are matched to those by the least movement, so it can move while trapped electrons stay on some of the same metals. An ionised one often settles at another site, and its main level then includes that move. Annealing, which wasn't done, would let an ionised one find lower sites and the glass close up further about it, and so raise its levels. A formation energy has the Fermi level at the conduction edge, counts O from ½O₂ and H from ½H₂ at rest, and has Kumagai and Oba's correction for a charge's images. A level (q/q′) is the Fermi level at which those charges tie. Levels are counted from the same method's conduction edge in the perfect cell, with its atoms at rest, so a negative one is in the gap and a positive one in the band. That edge is at Γ, from a 2×2×2 mesh. Electrons that spread over more than a quarter of the atoms are the band's, and give no value. Atoms' shares and charges, lengths and harmonic wavenumbers are r²SCAN's. A free energy adds the ideal gas and three modes for each atom that comes or goes, and no other change in the film's vibrations or edges. To see whether the glass itself had relaxed, each full shell's form was undone, with any missing O put back in the best of up to 25 holes. A form one hop away wasn't, and may include such a gain. It's the end of one of the lowest few hops, and others may end lower. In, Ga and Zn count as bonded to O within 2.65, 2.35 and 2.5 Å, and to H within 2.45, 2.2 and 2.25. A bond to O is broken or made if it passes that by 0.15 Å on both sides. Coordinates are in Å from the O, the vacant site, the H or the middle of two H.", "film's_making": "The film is modelled by 8 cubic, periodic and stoichiometric cells of 174 atoms, with no surface and no hydrogen of their own. A learned potential cooled each from a melt, at 10 K/ps from 1,900 to 700 K, at no pressure. r²SCAN relaxed the cells to zero pressure, though a cube keeps a shear stress of about 1 GPa, and aged them: it put a vacancy (neutral, and +2) or a proton at each O, or a hydride beside each metal atom, relaxed, undid that and relaxed again, and kept any form that was over 0.04 eV lower with no O–O or metal–metal bond. A wider search can still find lower ones. A sputtered or ALD film isn't made so, and its structure may differ.", "known_errors": "At 34 sites r²SCAN's search was repeated with twice the effort and another seed. Of their 60 forms, 49 kept their energy within 0.05 eV. Seven came out lower, by up to 0.4 eV (about 30% of r²SCAN's gap), and four higher, by up to 0.75. Forms in five compositions were relaxed again in cells eight times as large, in r²SCAN at the lower cutoff and with no new search. Some bare vacancies then gave their electrons to the band, and fell by 0.4 to 1.5 eV (30% of r²SCAN's gap or more), so the small cell can hold forms that a film wouldn't. They were all three neutral ones whose filled level lay within 0.3 eV of the conduction edge, three of 13 from there to 0.7, and seven of nine at +1 within 0.6, but none of 13 deeper forms. With electrons kept at the defect, 39 levels moved by 0.05 eV (root mean square; 4% of that gap), and 81 formation energies by 0.06, but 20 others, in which more than five atoms move over 0.5 Å, by 0.18 (15%). At the same structures, 16 r²SCAN levels differed in VASP by 0.04 eV, and 40 formation energies by 0.07 (root mean squares; 3 and 5% of the gap). From each method's conduction edge, 29 levels lay on average 0.57 eV higher in r²SCAN than in the RPA with G₀W₀'s edge, and 0.40 higher in HSE06 (19 and 14% of G₀W₀'s gap). DD-PBE0's and HISS's differed from the RPA's by 2 and 5% of it (root mean squares), though their gaps are 17% wider. Where the ionised vacancy barely stays at its site, how far it settles depends on the search. ", "lab_check": "We found no measured thermodynamic level or formation energy of this defect in an amorphous film, so those and their trends with composition are unchecked. In crystalline ZnO, each method makes the vacancy deep, with no stable +1 charge, as is observed. Its filled level's depth there was 32% (1.0 eV) less than its absorption peak's energy in HSE06, which misses our bar of 0.8 eV, and 9 to 11% less in DD-PBE0 and HISS. With no bar set, 53 neutral vacancies' filled levels in amorphous InGaZnO₄ were compared with the mean optical depths of states in two sorts of transistor, which were put down to vacancies only by comparison with DFT. On average HSE06's were 17 and 31% too shallow, DD-PBE0's 36 and 13% too deep, and HISS's within 15%. HSE06's gap of amorphous InGaZnO₄ is 21% under measured ones, and DD-PBE0's and HISS's are 8 to 9% over.", "cell": {"atoms": "In12 Ga48 Zn12 O102", "side_Å": 12.86, "film's_density_g/cm³": 5.53}, "site": "cell 5, site 136 (InGa2), an O that was chosen at random, apart from its cell's others", "that_O_in_the_perfect_film": {"its_metals_(and_how_many_O_each_has)": "Ga at 1.84 Å (4 O), Ga at 1.84 Å (4 O), In at 2.12 Å (5 O)", "Bader_charge_e": -1.32, "electron's_potential_energy_over_the_mean_at_O_eV": -0.04, "atoms_within_3.5_Å_xyz": "O 0.00 0.00 0.00; Ga 0.52 -1.75 -0.24; Ga -0.10 1.17 -1.42; In -0.78 0.79 1.81; O -2.52 0.97 0.61; O 0.77 -2.11 1.64; O -1.69 0.49 -2.20; O 1.21 0.70 2.55; O 1.25 0.69 -2.53; O -0.98 -2.83 -0.73; O 1.78 -2.10 -1.44; O -0.02 3.01 -1.04; Ga -3.06 0.13 -0.95; O 2.58 2.21 0.02; O -0.18 2.89 1.81; Ga 1.73 -1.06 2.84"}, "cell's_gap_eV": {"r²SCAN": 1.69, "HSE06": 2.87, "DD-PBE0": 4.02, "HISS": 3.81, "HSE06, relaxed": 2.9}, "calculated_static_permittivity_in_the_correction": 11.9, "charges": [{"charge": "+2", "starting_structures": "28, of which 3 went to another place or bonding", "has_settled_at_another_O_site": {"its_metals_(and_how_many_O_each_has)": "Ga at 1.85 Å (4 O), In at 2.13 Å (5 O), In at 2.14 Å (5 O)", "Bader_charge_e": -1.3, "electron's_potential_energy_over_the_mean_at_O_eV": 0.12}, "from_the_chosen_site_Å": 2.77, "film's_change": {"furthest_move": "O by 2.45 Å", "move_over_0.5_Å": "8 O, 1 Ga, 2 In and 1 Zn", "bonds_broken": "4 In–O, 3 Ga–O and 1 Zn–O", "bonds_made": "4 In–O, 3 Ga–O and 1 Zn–O"}, "atoms_within_3.5_Å_xyz": "In 1.87 -0.11 1.36; O 0.18 0.66 2.24; O 2.20 -0.95 -0.53; O -1.10 2.18 -0.61; O -1.30 -2.20 -0.60; Ga -0.76 -1.43 -2.14; In -1.28 1.93 1.56; O 0.76 -0.55 -2.85; Ga 2.30 0.20 -2.00; O -1.97 -0.06 -2.46; O -2.95 0.77 1.15; Ga -1.49 1.74 -2.32; O -1.67 -1.51 2.57; O 2.62 1.93 1.19", "formation_energy_eV": {"r²SCAN": 3.71, "HSE06": 3.91, "DD-PBE0": 4.9, "HISS": 4.9, "HSE06, relaxed": 3.96}, "of_which_the_images'_correction_in_r²SCAN_eV": 0.34, "a_lower_form_one_hop_away": {"hop": "the vacancy moves", "barrier_in_r²SCAN_eV": 1.38, "formation_energy_eV": {"r²SCAN": 3.31, "HSE06": 3.43, "DD-PBE0": 4.36, "HISS": 4.23, "HSE06, relaxed": 3.48}}, "formation_energy_at_the_chosen_site,_before_it_settles_eV": {"r²SCAN": 4.7, "HSE06": 4.97, "DD-PBE0": 5.99, "HISS": 6.12, "HSE06, relaxed": 5.02}}, {"charge": "+1", "starting_structures": "4, of which 1 gave electrons to the conduction band", "trapped_electrons": {"of_the_highest_filled_level": "Ga with 3 O has 24% (and gains 0.41 e), In with 4 O has 19% (and gains 0.34 e)", "closest_of_those_metals": "Ga–In at 3.12 Å, against 3.51 in the perfect film"}, "film's_change": {"furthest_move": "Ga by 1.53 Å", "move_over_0.5_Å": "2 Ga, 3 O, 1 In and 3 Zn", "bonds_broken": "2 In–O, 1 Ga–O and 4 Zn–O", "bonds_made": "2 In–O, 2 Ga–O and 3 Zn–O"}, "trapped_electrons'_Kohn–Sham_level_eV": {"r²SCAN": -1.49, "HSE06": -2.18, "DD-PBE0": -3.23, "HISS": -2.87, "HSE06, relaxed": -2.12}, "formation_energy_eV": {"r²SCAN": 4.98, "HSE06": 5.2, "DD-PBE0": 5.82, "HISS": 6.19, "HSE06, relaxed": 5.23}, "of_which_the_images'_correction_in_r²SCAN_eV": 0.14}, {"charge": "0", "starting_structures": "31", "trapped_electrons": {"of_the_highest_filled_level": "Ga with 3 O has 23% (and gains 0.66 e), In with 4 O has 18% (and gains 0.55 e)", "closest_of_those_metals": "Ga–In at 2.71 Å, against 3.51 in the perfect film"}, "film's_change": {"furthest_move": "Ga by 1.53 Å", "move_over_0.5_Å": "2 Ga, 1 In, 3 O and 3 Zn", "bonds_broken": "2 In–O, 1 Ga–O and 4 Zn–O", "bonds_made": "2 In–O, 2 Ga–O and 3 Zn–O"}, "atoms_within_3.5_Å_xyz": "In -0.14 1.04 0.55; Ga 0.47 -1.43 -0.38; O -2.35 0.91 0.54; O 1.20 0.66 2.30; O 0.86 -2.13 1.49; O -1.68 0.43 -2.23; O -0.26 2.87 -0.83; O -0.93 -2.77 -0.77; O 1.71 -1.91 -1.63; Ga -3.04 0.09 -0.94; O 2.49 2.19 0.07; Ga -0.72 2.06 -2.53; O -0.28 2.89 1.76; Ga 1.80 -1.09 2.69", "trapped_electrons'_Kohn–Sham_level_eV": {"r²SCAN": -1.26, "HSE06": -1.96, "DD-PBE0": -2.98, "HISS": -2.56, "HSE06, relaxed": -1.98}, "formation_energy_eV": {"r²SCAN": 4.03, "HSE06": 3.92, "DD-PBE0": 4.06, "HISS": 4.51, "HSE06, relaxed": 3.92}}], "level_(+2/0)_from_the_conduction_edge_eV": {"r²SCAN": 0.16, "HSE06": 0.01, "DD-PBE0": -0.42, "HISS": -0.19, "HSE06, relaxed": -0.02}, "that_level_with_the_lower_forms_one_hop_away_eV": {"r²SCAN": 0.36, "HSE06": 0.24, "DD-PBE0": -0.15, "HISS": 0.14, "HSE06, relaxed": 0.22}, "stable_charge_at_the_conduction_edge,_before_any_hop": {"r²SCAN": "+2", "HSE06": "+2", "DD-PBE0": "0", "HISS": "0", "HSE06, relaxed": "0"}, "those_methods_agree_on_it": false, "levels_with_every_charge_at_the_chosen_site_eV": {"(+2/0)": {"r²SCAN": -0.33, "HSE06": -0.52, "DD-PBE0": -0.97, "HISS": -0.8, "HSE06, relaxed": -0.55}, "(+2/+1)": {"r²SCAN": 0.28, "HSE06": 0.23, "DD-PBE0": -0.17, "HISS": 0.07, "HSE06, relaxed": 0.21}, "(+1/0)": {"r²SCAN": -0.95, "HSE06": -1.28, "DD-PBE0": -1.76, "HISS": -1.68, "HSE06, relaxed": -1.31}}, "correlation_energy_U_there,_the_second_electron's_level_less_the_first's_eV": {"r²SCAN": -1.24, "HSE06": -1.51, "DD-PBE0": -1.59, "HISS": -1.75, "HSE06, relaxed": -1.52}, "repeats": [{"method": "Exact exchange with RPA correlation in our DFT code, on r²SCAN's orbitals, with a screening cutoff of 200 eV and at the same k-point and structures. The program warns of so coarse a mesh, but in one InGaZnO₄ cell a 2×2×2 one moved a level and two barriers by under 0.01 eV (about 1% of a barrier). The gap and the edge are G₀W₀'s, on r²SCAN, with a 2×2×2 mesh and a screening cutoff of 100 eV, and the images' correction is r²SCAN's.", "cell's_gap_eV": 3.49, "level_(+2/0)_from_the_conduction_edge_eV": -0.42}], "notes": ["At charge +1, the program warns of unconfirmed_state in r²SCAN, HSE06, DD-PBE0, HISS and relaxed HSE06.", "At charge 0, the film doesn't go back once the defect is undone, but in r²SCAN stays 0.62 eV over where it began.", "In HISS and relaxed HSE06, the other charge is the stable one after that hop."], "note_on_the_runs": "A run of rough relaxations has up to four, with the time of all and the steps of the longest.", "run_times": ["rough r²SCAN relaxations of a search, in our DFT code, 48 runs (173 to 174 atoms): 72 to 3,288 s each on 4 vCPUs (AMD EPYC, Intel Xeon).", "relaxations with a learned potential, and not DFT, 2 runs (173 atoms): 6 to 7 s each on one shared H100.", "r²SCAN relaxation and single point, in our DFT code, 6 runs (173 to 174 atoms): 150 to 563 s each on 8 vCPUs (AMD EPYC, Intel Xeon).", "single points in HSE06, DD-PBE0, HISS, with the search for lower states, in our DFT code, 5 runs (173 to 174 atoms): 41 to 182 s each on one H100.", "HSE06 relaxation and single point, in our DFT code, 5 runs (173 to 174 atoms): 23 to 73 s each on one H100.", "the molecule O₂ in each method, in our DFT code (2 atoms): 68 s on one H200.", "r²SCAN force constants by finite differences, in our DFT code (174 atoms): 154 s on 8 vCPUs (AMD EPYC).", "single point with r²SCAN, then GW, in our DFT code (174 atoms): 50 s on one H100.", "single point with r²SCAN, then the RPA, in our DFT code, 2 runs (173 atoms): 96 s each on one H100.", "single points in r²SCAN, HSE06, DD-PBE0, HISS, with the search for lower states, in our DFT code (174 atoms): 129 s on one H100.", "single points in HSE06, with the search for lower states, in our DFT code (174 atoms): 39 s on one H100."]}